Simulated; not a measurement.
{"title": "Solution and diffusion of S in amorphous Ti₃₅Si₂₂N₄₃", "host": "amorphous Ti₃₅Si₂₂N₄₃", "guest": "S", "method": "Plane-wave PAW DFT in VASP 6.6.1, as means over periodic cells of 100 to 120 atoms that learned potentials quenched. The learned potential PET-MAD-S 1.6 mapped the guest's sites and hops. r²SCAN chose among them, and relaxed the lowest site and the highest saddle. PBEsol and RPBE are single points on those structures, scaled to their own volumes of the host, and may themselves prefer others. The searches, relaxations and vibrations used 400 eV, the k-point (¼, ¼, ¼), Gaussian smearing of 0.15 eV and, for most elements, cheaper PAW files. The final single points used 500 eV, a shifted 2×2×2 mesh and smearing of 0.1 eV, extrapolated to none, with the files N_GW_new, Si, S_h, Ti_sv. Atoms were moved without spin. r²SCAN's final run was repeated from starting moments for the glass alone, and for another structure if that or a rough test of its own gained over 0.01 eV. The lower counts, and the other methods have no spin. r²SCAN favours moments, so a few μB in a cell needn't mean that the real glass is magnetic. The potential's own forces on the glass alone were subtracted from it, and we added weak springs against the glass's rearrangements, which it puts too low. Sites and tops were ranked by DFT's single points, less the potential's estimate of their further relaxation, and it also chose the steps of DFT's relaxations. The highest saddle was converged on DFT's forces, has a negative curvature along its mode, and was relaxed to both sides. The energies of the other sites and tops are r²SCAN's single points at structures that the potential relaxed, and so are too high, and can lie over the converged saddle. The chain's neighbours and jumps are all the potential's, and its sample of places is spread evenly over the potential's ranking.", "lab_check": "This sort of case hasn't been checked against measurements. For H in metallic glasses, the same calculation mostly gave barriers that were too high, by 30 to 80%, and too low a D.", "known_errors": "Six cells with H, O or F were repeated in r²SCAN in four ways: on a 3×3×3 mesh, at 600 eV with more exact PAW files, relaxed on the final settings, and in a second program (our DFT code). The activation energy of diffusion moved by at most 0.08 eV or 6%, and the solution energy by at most 0.03 eV or 14% for H, and 0.11 eV or 3% for O and F. The search can err by more. A harder map, from another seed, changed neither energy in three cells with H. In six with O or F it left the solution energy alone, and changed the activation energy by −7 to +3%, or once by −13% through a fall of the glass's own. In three with Cl it moved the solution energy by −0.9 to +0.2 eV (up to 70%), and the activation energy by −8 to +39%. Relaxing four more sites in DFT gave a lower total energy in 2 of 12 cells with O or F, by 8 and 24% of the activation energy, perhaps through falls of the glass's own. No other guest had these tests. They came before a further search, with the guest in each host atom's place, which a cell names if it had it. Between the cells of one glass, the activation energy of diffusion has a standard deviation of about 15%. The solution energy's is 0.06 eV for H in alloys and 0.2 eV in nitrides and carbides (of a typical 0.4 eV), 0.2 to 0.3 eV for N, O and F (about 10%), 0.3 to 0.4 eV for B, C and Cl (35 to 50%), and 0.2, 0.45 and 0.7 eV for He, S and Ar (about 20%). Br's is 0.7 eV, as large as its typical value. A smaller difference between two hosts may be chance.", "the_host": {"cells": "3 periodic cells with no surface, chosen from four or five for a low energy and no strong Bragg peak, though so small a cell can be partly ordered or demixed. Learned potentials quenched them from the melt (NEP89, under 1 GPa, at about 90 K/ps; PET-MAD-S 1.6 at about 200 K/ps), with springs to keep hot anions from pairing. The learned PET-MAD-S 1.6 annealed each briefly and kept whichever of 470 or more local disturbances, swaps of unlike atoms among them, lowered it, and r²SCAN relaxed it to about zero stress, in our DFT code, which also gave its density and modulus. Such a glass can still settle further, and a deposited film can be more porous, less pure or crystalline.", "atoms_in_a_cell": {"N": 50, "Si": 26, "Ti": 40}, "density_g_cm3": 4.0, "rough_bulk_modulus_GPa": 170.0, "N_within_2.2_Å_of_a_Si_by_cell": [2.0, 2.1, 1.8]}, "definitions": "The guest is one added, neutral atom in a cell of fixed size. No atom is taken out, so a slow reaction with the film could end lower. Its solution energy is that of the lowest site found, over the glass and one atom's share of triplet S₂ gas, in the same method. The activation energy of permeation is that of the highest saddle on the lowest chain of hops found that repeats without end, in whichever direction is easiest, from the same zero, and can be negative. That of diffusion is the difference of the two. Both are for a dilute guest that has found the lowest site, with no pores, surfaces or other guests, and none of the three includes vibrations. A chain restores the glass once in each period, so any easier way that leaves it changed, as by trading places with its atoms, is missed. Sites at which the potential shows that the glass has had a fall of its own aren't used. Where DFT still finds that the glass's moves at the site or the saddle lower it without the guest, that energy counts from the lower glass. The guest's own damage can hide such a fall, and none is taken out of the total energies of the chain and the other places. Vibrations are the guest's own, harmonic, with the host held, and at the saddle the two highest count. All three can be real there, since the unstable mode also moves the host. A zero-point term is to be added to its energy. D can be off by several orders of magnitude, and by most when cold. It's the chain's mean squared jump times the quantum harmonic rate from the lowest site over the highest saddle, with no tunnelling, no other sites filled and no other saddles. Its mean over the cells is geometric. A partial volume comes from the rise in pressure and the host's rough bulk modulus, and so does the estimated change at a relaxed volume, which isn't included in any value. Neighbours are at most 15% farther than the nearest atom, or 28% once each distance is divided by the sum of the two covalent radii. atoms_near gives the x, y and z from the guest, in Å, of the atoms within 3.4 Å. Charges are Bader's.", "means_over_the_cells": {"solution_energy_eV": {"r²SCAN": -2.19, "PBEsol": -2.41, "RPBE": -1.7}, "activation_energy_of_permeation_eV": {"r²SCAN": 1.33, "PBEsol": 0.9, "RPBE": 1.51}, "activation_energy_of_diffusion_eV": {"r²SCAN": 3.53, "PBEsol": 3.31, "RPBE": 3.21}, "zero-point_terms_eV": {"r²SCAN": {"solution_energy": 0.03, "activation_energy_of_permeation": 0.02, "activation_energy_of_diffusion": -0.01}}, "log10_of_D_in_m²_per_s": {"25 °C": {"r²SCAN": -66.7, "PBEsol": -63.0, "RPBE": -61.3, "spread": 5.4}, "100 °C": {"r²SCAN": -54.7, "PBEsol": -51.8, "RPBE": -50.4, "spread": 4.3}, "400 °C": {"r²SCAN": -33.5, "PBEsol": -31.8, "RPBE": -31.1, "spread": 2.4}}, "log10_of_the_ideal_gas's_pressure_in_bar_that_half_fills_the_lowest_site": {"25 °C": {"r²SCAN": -63.8, "PBEsol": -71.2, "RPBE": -47.0, "spread": 24.2}, "100 °C": {"r²SCAN": -49.0, "PBEsol": -54.9, "RPBE": -35.6, "spread": 19.3}, "400 °C": {"r²SCAN": -23.0, "PBEsol": -26.2, "RPBE": -15.5, "spread": 10.7}}}, "methods_agree_on_the_sign_of": {"solution_energy": true, "activation_energy_of_permeation": true}, "methods'_spread_as_a_%_of_the_activation_energy_of_diffusion": 9, "by_cell": {"cell 1": {"search": "On the potential, 220 starts, 100 shakes of the lower sites and 565 rough paths gave sites at 108 places over 1 Å apart, and 25 saddles. No saddles were found to join 13 of the paths that were refined, which count by their highest points. In its further search for the lowest site, 1384 starts had the guest in a host atom's place, and that atom in a hole beside it.", "solution_energy_eV": {"r²SCAN": -1.42, "PBEsol": -1.76, "RPBE": -1.1}, "activation_energy_of_permeation_eV": {"r²SCAN": 2.15, "PBEsol": 1.87, "RPBE": 2.38}, "activation_energy_of_diffusion_eV": {"r²SCAN": 3.58, "PBEsol": 3.63, "RPBE": 3.48}, "r²SCAN": {"lowest_site": {"neighbours_Å": "Ti 2.42, Ti 2.45, Ti 2.49, Ti 2.59", "charge_e": -1.13, "cell's_moment_μB": {"with_the_guest": 1.61, "glass_alone": 2.04}, "wavenumbers_per_cm": "219, 298, 336", "partial_volume_Å³": 22.4, "estimated_change_at_a_relaxed_volume_eV": -0.22, "host's_largest_move_Å": "N 4.01", "without_the_guest": "the glass relaxes to another state, at +2.69 eV on the searches' settings", "atoms_near": "Ti -1.22 0.37 -2.05; Ti 0.57 -2.34 0.47; Ti 1.86 -0.48 -1.58; Ti 0.32 1.32 2.20; N -0.48 -1.99 2.18; N 1.67 -0.07 2.51; N -0.84 2.44 -1.63; N 0.18 -0.86 -3.01; N -1.11 -2.95 -0.84; Si 2.95 0.38 1.50; N 3.32 -0.35 -0.02; N -1.28 0.68 3.04"}, "highest_saddle": {"neighbours_Å": "Ti 2.26, Ti 2.28, Ti 2.33, Ti 2.33, N 2.38, Ti 2.38", "charge_e": -1.08, "cell's_moment_μB": {"with_the_guest": 0.0, "glass_alone": 2.04}, "wavenumbers_per_cm": "307, 397, 461", "partial_volume_Å³": 14.6, "estimated_change_at_a_relaxed_volume_eV": -0.1, "host's_largest_move_Å": "N 0.86", "without_the_guest": "the glass relaxes back", "atoms_near": "Ti 1.62 1.51 0.44; Ti -2.19 -0.36 0.51; Ti -0.75 1.62 -1.49; Ti 0.63 -1.58 1.59; N -1.00 -2.06 -0.68; Ti 0.52 -1.57 -1.71; N 0.85 0.54 -2.43; N 2.64 -0.11 0.84; N -2.33 1.64 -0.16; Si -0.30 0.99 2.67; N 0.24 2.96 -0.19; N 2.01 -2.30 -0.62"}, "total_energies_over_the_lowest_site's_on_the_searches'_settings_eV": {"an_even_sample_of_the_places": [["1 N, 6 Ti", 1.35], ["1 N, 3 Ti", 1.93], ["2 Si, 4 Ti", 2.27], ["1 N, 6 Ti", 2.36], ["1 N, 3 Ti", 3.25], ["2 Si, 2 Ti", 3.52], ["1 N, 4 Ti", 3.83], ["1 N, 2 Si, 1 Ti", 4.48], ["1 N, 1 Si, 3 Ti", 4.77], ["1 N, 6 Ti", 6.24]], "one_period_of_the_chain": [{"from": "2 N, 5 Ti", "site_eV": 2.35, "jump_Å": 1.0, "through": "1 N, 5 Ti", "converged_saddle_eV": 3.61}, {"from": "1 N, 5 Ti", "site_eV": 3.55, "jump_Å": 1.4, "through": "2 N, 5 Ti", "top_eV": 3.57}, {"from": "1 N, 1 Si, 4 Ti", "site_eV": 1.33, "jump_Å": 2.3, "through": "3 Si, 2 Ti", "top_eV": 3.23}, {"from": "2 Si, 3 Ti", "site_eV": 2.91, "jump_Å": 0.5, "saddle": "none on the potential"}, {"from": "2 Si, 4 Ti", "site_eV": 2.57, "jump_Å": 1.5, "through": "1 Si, 5 Ti", "rough_path's_top_eV": 3.25}, {"from": "1 Si, 5 Ti", "site_eV": 1.39, "jump_Å": 0.1, "through": "1 Si, 5 Ti", "top_eV": 1.59}, {"from": "1 Si, 5 Ti", "site_eV": 1.59, "jump_Å": 1.3, "through": "1 Si, 3 Ti", "top_eV": 2.53}, {"from": "1 Si, 3 Ti", "site_eV": 2.68, "jump_Å": 2.4, "through": "1 N, 3 Ti", "top_eV": 3.68}, {"from": "1 N, 4 Ti", "site_eV": 2.2, "jump_Å": 0.4, "through": "1 N, 1 Si, 4 Ti", "top_eV": 3.41}, {"from": "2 N, 1 Si, 4 Ti", "site_eV": 2.36, "jump_Å": 0.0, "through": "1 N, 1 Si, 5 Ti", "top_eV": 2.45}, {"from": "1 N, 1 Si, 5 Ti", "site_eV": 2.28, "jump_Å": 0.4, "through": "1 N, 1 Si, 5 Ti", "top_eV": 2.84}, {"from": "1 Si, 4 Ti", "site_eV": 0.77, "jump_Å": 1.7, "through": "1 N, 2 Si, 3 Ti", "rough_path's_top_eV": 3.02}, {"from": "1 Si, 3 Ti", "site_eV": 1.49, "jump_Å": 0.8, "through": "1 N, 1 Si, 3 Ti", "top_eV": 3.59}, {"from": "1 N, 4 Ti", "site_eV": 3.05, "jump_Å": 0.3, "through": "1 N, 3 Ti", "top_eV": 3.48}, {"from": "1 N, 4 Ti", "site_eV": 3.24, "jump_Å": 0.5, "through": "1 N, 3 Ti", "top_eV": 3.39}, {"from": "1 N, 3 Ti", "site_eV": 3.27, "jump_Å": 1.6, "through": "1 N, 2 Ti", "converged_saddle_eV": 3.57}, {"from": "1 N, 4 Ti", "site_eV": 2.99, "jump_Å": 0.4, "through": "1 N, 4 Ti", "top_eV": 3.08}, {"from": "1 N, 4 Ti", "site_eV": 2.91, "jump_Å": 0.5, "through": "1 N, 4 Ti", "top_eV": 2.95}]}}}, "cell 2": {"search": "On the potential, 220 starts, 100 shakes of the lower sites and 724 rough paths gave sites at 111 places over 1 Å apart, and 57 saddles. No saddles were found to join 23 of the paths that were refined, which count by their highest points. In its further search for the lowest site, 1380 starts had the guest in a host atom's place, and that atom in a hole beside it.", "solution_energy_eV": {"r²SCAN": -2.06, "PBEsol": -2.24, "RPBE": -1.58}, "activation_energy_of_permeation_eV": {"r²SCAN": 1.04, "PBEsol": 0.31, "RPBE": 1.18}, "activation_energy_of_diffusion_eV": {"r²SCAN": 3.1, "PBEsol": 2.55, "RPBE": 2.76}, "r²SCAN": {"lowest_site": {"neighbours_Å": "Ti 2.44, Ti 2.48, Ti 2.51, Ti 2.56, N 2.72, Ti 2.77", "charge_e": -1.22, "cell's_moment_μB": {"with_the_guest": 3.25, "glass_alone": 0.73}, "wavenumbers_per_cm": "218, 285, 343", "partial_volume_Å³": 14.8, "estimated_change_at_a_relaxed_volume_eV": -0.04, "host's_largest_move_Å": "Ti 2.07", "without_the_guest": "the glass relaxes to another state, at -0.12 eV on the searches' settings", "atoms_near": "Ti 0.18 2.38 0.49; Ti 1.70 -1.61 0.82; Ti -2.48 0.08 0.36; Ti 2.17 0.44 -1.29; N 2.62 0.10 0.74; Ti -0.90 -2.34 1.18; N -1.87 -0.82 2.08; Si -2.24 0.68 -2.05; N -0.29 -1.89 -2.55; N -2.32 -2.20 -0.32; N 0.54 -3.23 -0.28; Ti -0.15 1.88 -2.72; Si 1.18 -2.55 -1.76; N 2.60 -1.69 -1.24; N 1.15 0.32 -3.15"}, "highest_saddle": {"neighbours_Å": "N 1.95, Ti 2.35, Ti 2.46, Ti 2.48, Ti 2.50, Ti 2.93", "charge_e": -0.74, "cell's_moment_μB": {"with_the_guest": 0.0, "glass_alone": 1.71}, "wavenumbers_per_cm": "128, 231, 340", "partial_volume_Å³": 11.4, "estimated_change_at_a_relaxed_volume_eV": -0.06, "host's_largest_move_Å": "Ti 1.30", "without_the_guest": "the glass relaxes to another state, at -0.06 eV on the searches' settings", "atoms_near": "N -1.18 0.35 -1.51; Ti -0.22 2.02 1.18; Ti 0.39 1.58 -1.85; Ti 1.16 -2.10 -0.64; Ti -1.72 -1.48 -1.06; N 2.66 -0.77 -0.08; N 1.68 2.31 -0.43; N -2.17 -1.73 0.88; Ti -2.50 0.10 1.51; N -1.08 0.88 2.71; Ti -2.24 2.05 -1.30; N 0.96 -2.93 1.25"}, "total_energies_over_the_lowest_site's_on_the_searches'_settings_eV": {"an_even_sample_of_the_places": [["2 Si, 3 Ti", 1.57], ["2 N, 5 Ti", 2.69], ["1 N, 5 Ti", 2.35], ["2 Si, 2 Ti", 2.73], ["1 Si, 5 Ti", 3.03], ["2 Si, 5 Ti", 3.75], ["1 Si, 3 Ti", 3.83], ["2 Si, 4 Ti", 4.37], ["3 Si, 2 Ti", 4.92], ["1 N, 1 Si, 2 Ti", 6.12]], "one_period_of_the_chain": [{"from": "2 N, 6 Ti", "site_eV": 1.79, "jump_Å": 1.6, "through": "1 N, 4 Ti", "converged_saddle_eV": 3.16}, {"from": "1 N, 4 Ti", "site_eV": 3.02, "jump_Å": 0.4, "through": "2 N, 4 Ti", "top_eV": 3.0}, {"from": "1 N, 5 Ti", "site_eV": 2.86, "jump_Å": 0.0, "through": "1 N, 5 Ti", "top_eV": 2.87}, {"from": "1 N, 5 Ti", "site_eV": 2.82, "jump_Å": 0.0, "through": "1 N, 5 Ti", "top_eV": 2.85}, {"from": "1 N, 5 Ti", "site_eV": 2.76, "jump_Å": 0.5, "through": "2 N, 4 Ti", "top_eV": 2.84}, {"from": "1 N, 4 Ti", "site_eV": 2.83, "jump_Å": 1.4, "through": "1 N, 4 Ti", "converged_saddle_eV": 3.01}, {"from": "1 N, 3 Ti", "site_eV": 2.77, "jump_Å": 0.4, "through": "1 N, 1 Si, 3 Ti", "top_eV": 2.75}, {"from": "1 N, 1 Si, 3 Ti", "site_eV": 2.57, "jump_Å": 0.7, "through": "1 N, 1 Si, 3 Ti", "top_eV": 2.6}, {"from": "2 Si, 3 Ti", "site_eV": 2.47, "jump_Å": 0.2, "through": "2 Si, 3 Ti", "top_eV": 2.57}, {"from": "2 Si, 4 Ti", "site_eV": 2.55, "jump_Å": 0.2, "through": "2 Si, 4 Ti", "top_eV": 2.54}, {"from": "2 Si, 4 Ti", "site_eV": 2.5, "jump_Å": 1.7, "through": "2 Si, 4 Ti", "top_eV": 2.56}, {"from": "1 N, 1 Si, 3 Ti", "site_eV": 1.78, "jump_Å": 0.0, "through": "1 Si, 3 Ti", "top_eV": 2.43}, {"from": "1 N, 1 Si, 3 Ti", "site_eV": 2.07, "jump_Å": 1.0, "through": "2 N, 2 Si, 5 Ti", "top_eV": 2.27}, {"from": "1 N, 1 Si, 4 Ti", "site_eV": 2.17, "jump_Å": 2.4, "through": "1 Si, 2 Ti", "top_eV": 3.47}, {"from": "2 Si, 4 Ti", "site_eV": 1.95, "jump_Å": 1.9, "through": "1 Si, 4 Ti", "rough_path's_top_eV": 3.1}, {"from": "1 Si, 4 Ti", "site_eV": 2.89, "jump_Å": 1.3, "through": "1 Si, 3 Ti", "top_eV": 2.98}, {"from": "1 Si, 4 Ti", "site_eV": 2.09, "jump_Å": 2.8, "through": "1 Si, 3 Ti", "top_eV": 3.3}, {"from": "1 N, 5 Ti", "site_eV": 1.88, "jump_Å": 0.0, "through": "1 N, 5 Ti", "top_eV": 1.91}, {"from": "1 N, 5 Ti", "site_eV": 1.95, "jump_Å": 1.8, "through": "1 Si, 3 Ti", "rough_path's_top_eV": 2.08}, {"from": "1 Si, 2 Ti", "site_eV": 2.04, "jump_Å": 1.1, "through": "1 Si, 3 Ti", "top_eV": 2.07}]}}}, "cell 3": {"search": "On the potential, 220 starts, 100 shakes of the lower sites and 690 rough paths gave sites at 102 places over 1 Å apart, and 26 saddles. No saddles were found to join 11 of the paths that were refined, which count by their highest points. In its further search for the lowest site, 1349 starts had the guest in a host atom's place, and that atom in a hole beside it.", "solution_energy_eV": {"r²SCAN": -3.1, "PBEsol": -3.24, "RPBE": -2.42}, "activation_energy_of_permeation_eV": {"r²SCAN": 0.8, "PBEsol": 0.51, "RPBE": 0.97}, "activation_energy_of_diffusion_eV": {"r²SCAN": 3.9, "PBEsol": 3.75, "RPBE": 3.39}, "r²SCAN": {"lowest_site": {"neighbours_Å": "Ti 2.43, Ti 2.55, Ti 2.58, Ti 2.61", "charge_e": -1.18, "cell's_moment_μB": {"with_the_guest": 0.0, "glass_alone": 0.0}, "wavenumbers_per_cm": "206, 254, 286", "partial_volume_Å³": 2.3, "estimated_change_at_a_relaxed_volume_eV": 0.0, "host's_largest_move_Å": "N 1.16", "without_the_guest": "the glass relaxes to another state, at +0.40 eV on the searches' settings", "atoms_near": "Ti -0.51 -0.82 -2.23; Ti 0.70 1.99 -1.43; Ti -2.19 1.18 0.69; Ti 1.30 -2.21 0.45; N -1.26 1.64 2.25; N 1.44 2.71 0.25; N -2.39 -0.59 -1.88; Si 2.41 -0.70 -2.05; Ti 0.25 2.84 1.75; N -0.36 1.06 -3.18"}, "highest_saddle": {"neighbours_Å": "Ti 2.29, Ti 2.30, Si 2.39, Ti 2.46, Si 2.59", "charge_e": -1.19, "cell's_moment_μB": {"with_the_guest": 0.0, "glass_alone": 0.0}, "wavenumbers_per_cm": "112i, 228, 430", "partial_volume_Å³": 22.6, "estimated_change_at_a_relaxed_volume_eV": -0.17, "host's_largest_move_Å": "Si 1.99", "without_the_guest": "the glass relaxes to another state, at +1.20 eV on the searches' settings", "atoms_near": "Ti 1.41 -1.07 -1.46; Ti -1.27 1.53 1.16; Si -2.33 -0.39 -0.35; Ti 0.45 2.00 -1.36; Si 1.32 1.60 1.55; Si -0.44 -2.82 -0.67; N 2.61 -1.32 0.34; N 1.80 0.80 -2.25; N -1.05 3.01 -0.25"}, "total_energies_over_the_lowest_site's_on_the_searches'_settings_eV": {"an_even_sample_of_the_places": [["1 Si, 2 Ti", 1.41], ["1 Si, 4 Ti", 2.41], ["2 Si, 4 Ti", 2.11], ["1 N, 2 Ti", 2.92], ["1 Si, 4 Ti", 3.54], ["1 Si, 4 Ti", 3.75], ["2 Si, 3 Ti", 4.14], ["1 N, 4 Ti", 4.95], ["1 N, 1 Si, 2 Ti", 5.62], ["1 N, 1 Si, 3 Ti", 7.16]], "one_period_of_the_chain": [{"from": "1 Si, 4 Ti", "site_eV": 3.97, "jump_Å": 1.7, "through": "1 Si, 3 Ti", "converged_saddle_eV": 3.97}, {"from": "1 Si, 3 Ti", "site_eV": 3.98, "jump_Å": 1.1, "through": "1 Si, 3 Ti", "top_eV": 4.17}, {"from": "2 Si, 3 Ti", "site_eV": 3.57, "jump_Å": 1.3, "through": "1 Si, 4 Ti", "top_eV": 4.13}, {"from": "2 Si, 3 Ti", "site_eV": 3.96, "jump_Å": 0.4, "through": "2 Si, 3 Ti", "top_eV": 3.94}, {"from": "2 Si, 3 Ti", "site_eV": 3.79, "jump_Å": 1.6, "saddle": "none on the potential"}, {"from": "1 Si, 3 Ti", "site_eV": 1.83, "jump_Å": 0.0, "through": "1 Si, 3 Ti", "top_eV": 1.95}, {"from": "1 Si, 3 Ti", "site_eV": 1.62, "jump_Å": 2.3, "through": "1 Si, 3 Ti", "rough_path's_top_eV": 1.83}, {"from": "1 Si, 2 Ti", "site_eV": 1.02, "jump_Å": 1.9, "through": "1 Si, 1 Ti", "top_eV": 1.9}, {"from": "1 Si, 2 Ti", "site_eV": 1.41, "jump_Å": 1.8, "saddle": "none on the potential"}, {"from": "4 Ti", "site_eV": 0.63, "jump_Å": 3.1, "through": "1 Si, 2 Ti", "rough_path's_top_eV": 2.21}, {"from": "1 Si, 4 Ti", "site_eV": 1.67, "jump_Å": 0.1, "through": "1 Si, 4 Ti", "top_eV": 2.88}, {"from": "1 Si, 4 Ti", "site_eV": 2.97, "jump_Å": 0.2, "through": "1 Si, 4 Ti", "top_eV": 3.89}, {"from": "1 Si, 4 Ti", "site_eV": 3.83, "jump_Å": 0.1, "through": "1 Si, 4 Ti", "top_eV": 3.93}]}}}}, "doubts": ["Some of these results are doubtful; see the notes after them."], "notes_on_the_results": {"doubts": ["In cell 1, at the lowest site one of the host's N atoms has moved 4.0 Å, to another place. The search can miss lower sites of that sort, and the way to this one wasn't calculated.", "In cell 1, the motion across the highest saddle is chiefly that of the host's atoms, so the guest's own vibrations give a poor prefactor.", "In cell 2, some or all of the glass's moves at the lowest site lead, without the guest, to a state 0.09 eV lower in r²SCAN. That energy counts from the lower glass, and the values that rest on it are unsure by as much.", "In cell 2, some or all of the glass's moves at the highest saddle lead, without the guest, to a state 0.09 eV lower in r²SCAN. That energy counts from the lower glass, and the values that rest on it are unsure by as much.", "In cell 2, at the lowest site one of the host's Ti atoms has moved 2.1 Å, to another place. The search can miss lower sites of that sort, and the way to this one wasn't calculated."]}, "run_times": ["r²SCAN relaxation of the glass alone, in VASP, 3 runs (116 atoms): 669 to 1,014 s each on 16 vCPUs (AMD EPYC, Intel Xeon).", "a map of the guest's sites and hops on the learned potential PET-MAD-S 1.6, 3 runs (117 atoms): 6,269 to 8,460 s each on 32 vCPUs (AMD EPYC, Intel Xeon).", "r²SCAN single points, relaxations and vibrations at the guest's sites, in VASP, 5 runs (117 atoms): 1,059 to 4,856 s each on 32 vCPUs (AMD EPYC).", "final r²SCAN single point without spin, in VASP, 12 runs (116 to 117 atoms): 695 to 1,887 s each on 32 vCPUs (AMD EPYC, Intel Xeon).", "final r²SCAN single point with spin, in VASP, 10 runs (116 to 117 atoms): 2,039 to 4,265 s each on 32 vCPUs (AMD EPYC, Intel Xeon).", "r²SCAN single points with and without spin, in VASP, 9 runs (116 to 117 atoms): 565 to 1,217 s each on 16 vCPUs (AMD EPYC, Intel Xeon).", "final PBEsol single point without spin, in VASP, 12 runs (116 to 117 atoms): 246 to 470 s each on 32 vCPUs (AMD EPYC, Intel Xeon).", "final RPBE single point without spin, in VASP, 12 runs (116 to 117 atoms): 321 to 1,035 s each on 32 vCPUs (AMD EPYC, Intel Xeon).", "r²SCAN relaxation of the glass with its guest taken out, in VASP, 24 runs (116 atoms): 615 to 2,467 s each on 16 vCPUs (AMD EPYC, Intel Xeon).", "r²SCAN single points, saddles and vibrations along the guest's chains of hops, in VASP, 3 runs (117 atoms): 8,090 to 15,653 s each on 32 vCPUs (AMD EPYC, Intel Xeon).", "the guest in the host's atoms' places, on the learned potential PET-MAD-S 1.6, 3 runs (117 atoms): 2,138 to 2,693 s each on 32 vCPUs (Intel Xeon).", "r²SCAN single points of the guest's gas or crystal, in VASP (2 atoms): 491 s on 16 vCPUs (AMD EPYC).", "PBEsol single points of the guest's gas or crystal, in VASP (2 atoms): 411 s on 16 vCPUs (AMD EPYC).", "RPBE single points of the guest's gas or crystal, in VASP (2 atoms): 429 s on 16 vCPUs (AMD EPYC)."]}